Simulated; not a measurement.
{"formula": "CoPt", "space_group": "I4_1/amd", "property": "magnetocrystalline anisotropy and orbital moments", "method": {"name": "r²SCAN with spin–orbit coupling, in the projected form, by second variation, summed by tetrahedra", "program": "dft", "known_error": "On 20 ferromagnetic metals in our tests, given their measured structures and orders, it had the measured easy direction for 16 and the anisotropy constant within a factor of two for 10, but another order can reverse its sign. r²SCAN has no unique form for spins that can tilt. On 60 random magnets with small cells, in the DFT code but with smearing, older PAW data and coarser k-meshes, the spin–orbit part in its multicollinear form, which we trust less, differed from the projected form's by a median of 21%, and had the other sign for 6. In the projected form, second variation came within 10% of self-consistent runs for 56 of the 58 of those that had both."}, "notes": ["With so heavy an element, second variation can be a third off a self-consistent result.", "The anisotropy is for 0 K, and includes the dipolar energy. We haven't tested the orbital moments against measurements.", "The remaining notes are on the crystal's structure and ground state.", "r²SCAN puts the magnetic metals Cr, Fe and Co too low in energy beside many of their compounds, so one that has been made can seem unstable, most of all where that element is among its competing phases.", "r²SCAN can give a metal moments that are too large, or that the real one lacks, and can choose the wrong order."], "caution": "The crystal's structure or ground state is in some doubt; see the notes after the results.", "values": {"anisotropy_constant_MJ_per_m3": -2.19, "anisotropy_energy_meV_per_magnetic_atom": -0.37, "easy_plane_at_right_angles_to": "c", "direction_is_clear_of_the_k_point_error": true, "field_that_turns_it_out_of_the_plane_T": 5.2, "spin_magnetisation_T": 1.05, "orbital_moments_μB": {"spins along c": {"Co": 0.057, "Pt": 0.088}, "spins along [110]": {"Co": 0.084, "Pt": 0.097}}}, "measured": ["Measured on CoPt (L10, P4/mmm): magnetic anisotropy constant 5 MJ/m³ (approximate value).", "Measured on CoPt (L10, P4/mmm): magnetic anisotropy constant 5 MJ/m³ (uniaxial Ku, rounded to one digit).", "Measured on CoPt (L1_0, P4/mmm): magnetic anisotropy constant 4.9 MJ/m³ (298 K).", "Measured on CoPt (L1_0, P4/mmm): saturation magnetisation 1.01 T (298 K).", "Measured on CoPt (L1_0, P4/mmm): saturation magnetisation 1.01 T."], "structure": {"origin_choice": 2, "cell": {"a": 3.788, "c": 7.453}, "sites": [["Co", "4a", 0, 0.75, 0.125], ["Pt", "4b", 0, 0.25, 0.375]], "relaxed_in": "r²SCAN", "starting_structure": "a calculated one from the Alexandria database"}, "ground_state": {"method": "r²SCAN", "program": "dft", "energy_above_hull_meV_per_atom": 43, "magnetic_order": "ferromagnetic"}, "notes_on_the_results": {"notes": ["Spin–orbit coupling is added to the collinear state by second variation. In r²SCAN the spin moments within atomic spheres are Co 2.14, Pt 0.42 μB. The magnetic atoms are taken to be those of Co.", "The spins lie in the plane at right angles to c. Along c they cost 0.366 meV per magnetic atom more, so K = −2.19 MJ/m³, to within about 0.14 from the k-points and how they are summed.", "In meV per magnetic atom, the energy along [110] less that along c is made of −0.363 from spin–orbit coupling in second variation with smearing, −0.009 from removing the smearing and +0.006 from the dipolar fields between the atoms (without a sample's shape). Half the change in each element's spin–orbit energy is Co −0.487, Pt +0.217. That splits what two elements cause together equally between them, and would add up to the first part if second order were exact.", "Orbital moments are means over a site's atoms, projected on orthogonalised (Löwdin) atomic orbitals, in second variation, and positive where parallel to the atom's spin.", "As a magnet it has no easy axis, and so no magnetic hardness.", "The dipolar part is summed over the spin density of the run without spin–orbit coupling. It leaves out each atom's field on itself, taking an atom to be all the points that lie nearest to it.", "In its projected form, r²SCAN sees the spin density only along the direction that is being tested, so a tilt of the spins away from that direction has no exchange field.", "The finest k-mesh has 23,328 points. The directions' energies are summed on it by tetrahedra, which have no smearing but converge more slowly with the k-mesh. The density, the spin and orbital moments and the elements' shares have a Gaussian smearing of 0.1 eV. The PAW data and the cutoff, of 627 eV, are the defaults of the DFT code.", "The remaining notes are on the crystal's structure and ground state.", "Another structure of this formula, a measured one (COD 1525472) in space group P4/mmm, lies 40 meV per atom below the crystal."]}, "run_times": {"this_property": ["r²SCAN single point (4 atoms, 864 k-points, spin-polarised): 23 s on 4 vCPUs (Intel Xeon).", "NumPy and SciPy, dipolar sum over the spin density: 2 s on 4 vCPUs (Intel Xeon).", "r²SCAN single point with force-theorem magnetic anisotropy, continued from the converged state, 2 runs (4 atoms, 864 k-points, spin-polarised): 3.1 min (6,912-point k-mesh for the non-self-consistent bands) and 5.6 min (23,328-point k-mesh for the non-self-consistent bands) on 4 vCPUs (Intel Xeon).", "Together these used 36 vCPU-minutes."]}}